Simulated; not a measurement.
{"formula": "Mg4MnTe5", "space_group": "I-4", "property": "altermagnetism and spin splitting", "method": {"name": "r²SCAN+rVV10", "program": "dft", "known_error": "Its classing of a given order agreed with a second analysis for all 137 antiferromagnets in our tests, so it is as sure as the calculated order and structure."}, "notes": ["The values leave out spin–orbit coupling.", "The remaining notes are on the crystal's structure and ground state.", "Without a U, the gap in r²SCAN+rVV10 of a compound with moments on an open d shell can be several times too narrow.", "With spin–orbit coupling a gap in r²SCAN+rVV10 is usually too narrow, so it needn't be nearer the real one than the gap without.", "r²SCAN+rVV10 can choose the wrong magnetic order, or give one to a crystal that really has none."], "caution": "The crystal's structure or ground state is in some doubt; see the notes after the results.", "structure": {"cell": {"a": 10.139, "c": 6.414}, "sites": [["Mg", "8g", 0.1003, 0.299, 0.4995], ["Mn", "2a", 0, 0, 0], ["Te", "2c", 0, 0.5, 0.25], ["Te", "8g", 0.0981, 0.8026, 0.7545]], "relaxed_in": "r²SCAN+rVV10", "starting_structure": "a calculated one, made by putting other elements into a structure from the Materials Project or the Crystallography Open Database and relaxing it with the learned potential PET-OMat"}, "values": {"is_altermagnet": false, "largest_spin_moment_within_a_sphere_μB": 4.41}, "ground_state": {"method": "r²SCAN+rVV10", "program": "dft", "energy_above_hull_meV_per_atom": 11, "magnetic_order": "antiferromagnetic"}, "notes_on_the_results": {"notes": ["In the calculated order, spins are parallel out to 6.41 Å, and opposed in all of the Mn–Mn pairs at 7.85 Å and in none at 10.14 Å. The real crystal's pattern can be another.", "It isn't an altermagnet, since a translation takes one spin's atoms to the other's, which makes the two spins' bands the same at every k-point. None of the orders that were searched is one.", "The remaining notes are on the crystal's structure and ground state.", "The ground state's band edges weren't searched for again with spin–orbit coupling, so its gap with that may be too wide."]}}